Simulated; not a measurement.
{"property": "capture of carriers at a defect's level", "host": "wurtzite AlN", "formula": "AlN", "space_group": "P6_3mc", "defect": "Ca on a site of Al next to Ca on a site of Al", "symbol": "Ca_Al–Ca_Al", "level": "(-1/-2)", "series": ["Capture at the levels of Ca_Al–Ca_Al in wurtzite AlN", "Capture at the (-1/-2) level of Ca_Al in wurtzite AlN, alone and with a neighbouring defect"], "method": "Every value is calculated by DFT, and not measured, in our plane-wave PAW DFT code. Each is under its method's name: the screened hybrid HSE06; DD-r²SCAN, which is r²SCAN with a share of 1/ε∞ = 0.236 of unscreened exact exchange; the middle-range hybrid HISS; or plain r²SCAN, whose gap is too narrow. The cell has 160 sites, on r²SCAN's lattice, with one mean-value k-point and smooth cutoffs centred on 480 eV (HSE06 and HISS) and 510 eV (DD-r²SCAN and r²SCAN). Each charge's start came from a search of many sites, shapes and spins in r²SCAN and HSE06, on an earlier build. HSE06 relaxed those starts. To find two states that a downhill path joins, one charge's structure is then given the other charge and relaxed. Each method relaxed both states at those spins, and followed each along the line through the minima, with closed shells kept unpolarised. Lower electronic states were searched for at both minima's structures, and not at the other points. The points take a looser SCF tolerance than the default, which moved a test's energy by under 0.2 meV. Where the carrier leaves its orbital on the defect, the difference of the two curves is extended as a straight line. Levels have Kumagai and Oba's correction (Phys. Rev. B 89, 195205), and count from that method's own band edges. The ions beyond the cell are added, as a second vibration that a point charge displaces, to the relaxation energies, Huang–Rhys factors, light, barriers and cross-sections. Cross-sections follow Alkauskas, Yan and Van de Walle (Phys. Rev. B 90, 075202), on each method's anharmonic curves. All take HSE06's electron–phonon coupling with the bands within 26 meV of the edge, uncorrected for the cell's charge, and a point charge's Sommerfeld factor at HSE06's harmonic mean mass. That analysis is by our own code. There is no spin–orbit coupling, dispersion term, vibrational entropy or narrowing of the gap by vibrations.", "lab_check": {"result": "This kind missed most of the marks that were set before it was compared with measurements. Only its levels passed. The figures are HSE06's, mostly for Si, Ge and GaN, and no gate oxide or silicon nitride was checked.", "levels": "Passed in HSE06 and DD-r²SCAN, and missed in the other two. 55 of 57 were found, and missed by 0.13 eV on average (10% of the gap), and by up to 0.67. DD-r²SCAN's missed by 0.13, HISS's by 0.18 and r²SCAN's by 0.28. Differences within a host missed by 0.14 eV, which is 90% of their mean size, though those over 0.2 eV had the right sign in 93% of pairs. The only three in oxides (Ga₂O₃ and ZnO) were all about 0.4 eV too shallow (34 to 71% of their depth). HSE06's gaps of GaN and AlN are 8% too narrow, and the other hybrids' 5 to 16% too wide. Oxides' gaps may be further off.", "relaxation_energies": "Missed. 20 were too large by 0.17 eV on average (53% of the measured mean), as an offset and not a factor, and the other hybrids' were larger still. In GaN about 0.07 eV of that comes from how the measured ones are defined. Changes within a host were good to 28%, and those over 0.1 eV had the right sign in 96% of pairs. Ten phonon energies were 37% too low, largely as they leave out the ions beyond the cell.", "light": "Missed. All 16 energies were too low, by 0.45 eV on average (17%; DD-r²SCAN's missed by 12% and HISS's by 11%) and by up to 1.3 in ZnO, though changes over 0.2 eV within a host all had the right sign. Ten widths in GaN were within 11% on average, but their order was unreliable.", "cross_sections": "Missed badly. 30 of 44 got a value. The 16 that release under three times their relaxation energy were off by a median factor of 10, and by up to 10⁵. The other 14 were off by a median factor of about 6,000, and by up to 10¹⁰ or more, nearly all too low, as were all 7 at attractive centres.", "barriers": "Missed. The cross-sections' own had a value for only 11, which missed by 0.02 eV on average, or as much as their size. Of the 16 classical barriers on the curves, 8 were under 0.1 eV, and the rest were 0.12 to 2.3 eV. So a high barrier or a small cross-section here doesn't show that the real capture is slow."}, "known_error": "A random sample, of 69 levels of 25 defects, was repeated in HSE06 in a cell about twice as large, at one k-point. In gaps over 2 eV the levels moved by 0.3% of the gap on average, the relaxation energies by 1.5% of their mean and the barriers by 5% of theirs. In narrower gaps those were 1.3%, 7% and 27%, the last mostly in a few cases. Cross-sections typically moved under twofold, but at worst by over 10⁵ (in Ge). By the later, fuller set of those repeats, about one in nine distances between the minima, and one in seven Huang–Rhys factors, moved by 10% or more. Searching 26 crossings in all coordinates changed their barriers by about 20% of their mean, and lowered 5 by over 0.1 eV. In a small cell, VASP's HSE06 repeated 172 sums of the two relaxation energies to 0.3% of their mean in the wider gaps, and to 0.5% in the narrower. In one more it ended in another electronic state, and was 55% higher. A barrier that rests on an extended curve is rough. Searching 61 defects again, with three times the random moves, found a lower state at 7 of their 183 stable charges (4%).", "definitions": "Q is the mass-weighted distance along the straight line from the higher charge's minimum (x = 0) to the lower's (x = 1). A charge's relaxation energy is its energy at the other's structure above its own minimum. Its phonon energy is from the cell's curvature along Q about that minimum, and its Huang–Rhys factor counts the phonons in its relaxation. A barrier on the curves is the least classical energy at which the two states meet, with the carrier at its band's edge. Tunnelling or a crossing off the line can make a real activation energy far lower, and a repulsive centre's field adds to it. Marcus's is (released − λ)²/4λ, for the mean relaxation energy λ, where the two are within twofold. A capture is inverted if it releases more than the final charge's relaxation energy. Light's energies are vertical ones, between the level and that band's edge. They're given where they lie in the gap and both charges keep the carrier on the defect, and don't show that it glows. A width is at half height, for a Gaussian. It takes one vibration along the line for all those in the cell, and so is narrower than they would give wherever soft and stiff ones both take part. A cross-section is for direct capture by many phonons alone, into one final structure, and is the coefficient over √(3kT/m), with the density-of-states mass. It leaves out capture through excited or hydrogen-like states, other vibrations, Auger capture and light, so a real one can be far larger. The carrier is taken to be in its band, though many oxides trap holes by themselves. A host's atom between the sites, with an empty site beside it, has sometimes just swung aside by about 1 Å, with its bonds whole. A small v is a vacancy.", "notes_with_values_in_HSE06_unless_they_name_another_method": ["Some of these results are doubtful; see the notes after them."], "band_gap_eV": {"HSE06": 5.59, "DD-r²SCAN": 6.65, "HISS": 6.62, "r²SCAN": 4.91}, "level_above_valence_band_eV": {"HSE06": 1.85, "DD-r²SCAN": 2.42, "HISS": 2.36, "r²SCAN": 1.37}, "distance_between_the_minima_u½Å": {"HSE06": 1.66, "DD-r²SCAN": 1.63, "HISS": 1.58, "r²SCAN": 1.61}, "longest_move_of_an_atom_Å": {"HSE06": 0.17, "DD-r²SCAN": 0.16, "HISS": 0.15, "r²SCAN": 0.17}, "part_of_each_relaxation_energy_from_ions_beyond_the_cell_eV": 0.2, "states": [{"charge": -1, "net_spin_μB": 1, "structure_in_HSE06": "One Ca lies on a 4-fold site of Al, with 4 N at 2.18 to 2.24 Å. One Ca lies on a 4-fold site of Al, with 5 N at 2.17 to 2.82 Å. Those two atoms are 3.11 Å apart.", "relaxation_energy_eV": {"HSE06": 0.7, "DD-r²SCAN": 0.77, "HISS": 0.81, "r²SCAN": 0.52}, "phonon_energy_meV": {"HSE06": 40, "DD-r²SCAN": 43, "HISS": 45, "r²SCAN": 37}, "Huang_Rhys_factor": {"HSE06": 14.0, "DD-r²SCAN": 15.0, "HISS": 15.0, "r²SCAN": 11.0}}, {"charge": -2, "net_spin_μB": 0, "structure_in_HSE06": "One Ca lies on a 4-fold site of Al, with 4 N at 2.15 to 2.24 Å. One Ca lies on a 4-fold site of Al, with 5 N at 2.19 to 2.94 Å. Those two atoms are 3.16 Å apart.", "relaxation_energy_eV": {"HSE06": 0.78, "DD-r²SCAN": 0.82, "HISS": 0.85, "r²SCAN": 0.7}, "phonon_energy_meV": {"HSE06": 42, "DD-r²SCAN": 45, "HISS": 47, "r²SCAN": 40}, "Huang_Rhys_factor": {"HSE06": 16.0, "DD-r²SCAN": 16.0, "HISS": 16.0, "r²SCAN": 14.0}}], "electron_capture": {"reaction": "Ca_Al–Ca_Al(-1) + e⁻ → Ca_Al–Ca_Al(-2)", "centre": "repulsive", "energy_released_eV": {"HSE06": 3.74, "DD-r²SCAN": 4.23, "HISS": 4.26, "r²SCAN": 3.53}, "barrier_on_the_curves_eV": {"HSE06": "over 2.5", "DD-r²SCAN": "over 2.5", "HISS": "over 2.5", "r²SCAN": "over 2.5"}, "Marcus's_barrier_eV": {"HSE06": "over 2.5", "DD-r²SCAN": "over 2.5", "HISS": "over 2.5", "r²SCAN": "over 2.5"}, "emitted_light_eV": {"HSE06": 2.96, "DD-r²SCAN": 3.4, "HISS": 3.41, "r²SCAN": 2.83}, "its_width_at_0_K_eV": {"HSE06": 0.51, "DD-r²SCAN": 0.53, "HISS": 0.54, "r²SCAN": 0.5}, "absorbed_light_that_frees_the_carrier_eV": {"HSE06": 4.45, "DD-r²SCAN": 4.99, "HISS": 5.07, "r²SCAN": 4.06}, "doubts_on_the_cross_section": "In HSE06 the capture releases over three times its relaxation energy, where one vibration gives far too little, and other routes usually take over.", "direct_multiphonon_cross_section_at_300_K_cm²": {"HSE06": "under 1e-24", "DD-r²SCAN": "under 1e-24", "HISS": "under 1e-24", "r²SCAN": "under 1e-24"}, "in_HSE06": {"coupling_eV_per_u½Å": 0.025, "coupling_taken_at": "Ca_Al–Ca_Al(-2)", "Sommerfeld_factor_at_300_K": 0.0077}}, "hole_capture": {"reaction": "Ca_Al–Ca_Al(-2) + h⁺ → Ca_Al–Ca_Al(-1)", "centre": "attractive", "energy_released_eV": {"HSE06": 1.85, "DD-r²SCAN": 2.42, "HISS": 2.36, "r²SCAN": 1.37}, "barrier_rests_on_an_extended_curve_in": "HSE06, DD-r²SCAN and HISS", "barrier_on_the_curves_eV": {"HSE06": 0.57, "DD-r²SCAN": 1.24, "HISS": 0.9, "r²SCAN": "not found, as the level stops moving"}, "Marcus's_barrier_eV": {"HSE06": 0.41, "DD-r²SCAN": 0.83, "HISS": 0.7, "r²SCAN": 0.24}, "emitted_light_eV": {"HSE06": 1.15, "DD-r²SCAN": 1.65, "HISS": 1.54, "r²SCAN": 0.85}, "its_width_at_0_K_eV": {"HSE06": 0.46, "DD-r²SCAN": 0.5, "HISS": 0.52, "r²SCAN": 0.39}, "absorbed_light_that_frees_the_carrier_eV": {"HSE06": 2.63, "DD-r²SCAN": 3.24, "HISS": 3.21, "r²SCAN": 2.08}, "doubts_on_the_cross_section": "An attractive centre often captures much faster through its hydrogen-like states.", "direct_multiphonon_cross_section_at_300_K_cm²": {"HSE06": 1.7e-16, "DD-r²SCAN": 1.1e-19, "HISS": 1.7e-18}, "its_range_among_the_hybrids_in_decades": 3.2, "in_HSE06": {"coupling_eV_per_u½Å": 0.07, "coupling_taken_at": "Ca_Al–Ca_Al(-1)", "Sommerfeld_factor_at_300_K": 32.0, "coefficient_at_300_K_cm³_per_s": 1.5e-09, "cross_section_cm²": {"150 K": 1.5e-16, "450 K": 3.1e-16}, "its_activation_energy_near_300_K_eV": 0.03}}, "agreement_between_methods": {"the_level_lies": {"in the gap's lower half": "HSE06, DD-r²SCAN, HISS and r²SCAN"}, "the_lower_barrier_on_the_curves_is": {"the hole's": "HSE06, DD-r²SCAN and HISS"}, "the_electron's_capture_is": {"inverted": "HSE06, DD-r²SCAN, HISS and r²SCAN"}, "the_hole's_capture_is": {"inverted": "HSE06, DD-r²SCAN, HISS and r²SCAN"}, "range_of_λ_among_the_hybrids_as_percent_of_its_mean": 11}, "atoms_in_HSE06": {"orbital_that_takes_the_carrier": "By Löwdin's projections at x = 0.5 and one k-point, which can make like atoms differ, it has 69% on N6 (mostly p), and 3% on the half of the atoms that is furthest from the defect.", "bonds_and_near_distances_that_change_most_Å_from_-1_to_-2": ["N8–Ca2 2.816 → 2.936", "N5–Ca1 3.012 → 3.101", "N6–Ca2 2.270 → 2.200", "N6–Al2 1.841 → 1.776", "Al1–N6 1.840 → 1.775", "N6–Ca1 2.213 → 2.151"], "columns": "atom | place at x = 0, in Å from the defect's middle | move to x = 1, in Å | moments at x = 0 and 1, in μB | Bader charges likewise", "nearest_atoms": ["Ca1 | 0.77 -0.46 1.27 | 0.08 -0.04 0.09 | 0.06 0.00 | 1.44 1.42", "Ca2 | -0.77 0.46 -1.27 | 0.00 0.00 0.10 | 0.03 0.00 | 1.43 1.42", "N1 | -2.58 -0.62 -1.80 | 0.00 0.00 0.00 | 0.00 0.00 | -2.39 -2.40", "N2 | -0.76 2.57 -1.80 | 0.00 -0.01 0.00 | 0.00 0.00 | -2.39 -2.40", "N3 | 2.59 0.58 0.69 | 0.03 0.02 -0.01 | 0.01 0.00 | -2.39 -2.40", "N4 | 0.80 -2.56 0.69 | 0.00 -0.03 -0.01 | 0.01 0.00 | -2.39 -2.40", "N5 | 1.07 -0.63 -1.72 | 0.00 0.00 -0.01 | 0.00 0.00 | -2.39 -2.40", "N6 | -1.12 0.65 0.96 | 0.14 -0.08 0.05 | 0.67 0.00 | -1.70 -2.29", "N7 | 0.78 -0.45 3.51 | 0.02 -0.01 0.09 | 0.01 0.00 | -2.40 -2.41", "N8 | -0.74 0.44 -4.09 | 0.00 0.00 -0.02 | 0.00 0.00 | -2.47 -2.48", "Al1 | -2.46 -0.51 1.46 | 0.09 0.06 -0.03 | 0.03 0.00 | 2.48 2.48", "Al2 | -0.80 2.40 1.46 | 0.00 -0.11 -0.03 | 0.03 0.00 | 2.48 2.48"]}, "curves_in_HSE06": {"columns": "x | Q in u½Å | the cell's energy in eV above its own minimum, of Ca_Al–Ca_Al(-1) | of Ca_Al–Ca_Al(-2). Brackets mark a point that the curve leaves out, as one charge's electrons are changing their state there or before it, and a dash one that wasn't obtained.", "points": ["-2.19 | -3.64 | 2.595 | 5.549", "-1.60 | -2.66 | 1.398 | 3.773", "-1.05 | -1.75 | 0.601 | 2.384", "-0.51 | -0.86 | 0.144 | 1.320", "0.00 | 0.00 | 0.000 | 0.582", "0.25 | 0.42 | 0.033 | 0.329", "0.50 | 0.83 | 0.131 | 0.147", "0.75 | 1.25 | 0.290 | 0.037", "1.00 | 1.66 | 0.505 | 0.000", "1.49 | 2.47 | (1.001) | 0.142", "2.00 | 3.33 | – | 0.602", "2.52 | 4.20 | – | 1.401", "3.07 | 5.11 | – | 2.601"]}, "repeats": {"HSE06_in_72_sites_at_one_k_point": {"level_above_valence_band_eV": 1.89, "distance_u½Å": 1.42, "relaxation_energies_eV": [0.71, 0.78], "barriers_eV": {"electron": "over 2.5"}, "sum_of_that_cell's_own_two_relaxation_energies_at_those_structures_eV": {"HSE06 in our DFT code": 0.961, "HSE06 in VASP 6.6.1, at 600 eV": 0.959, "the RPA on HSE06's orbitals, in our DFT code, for which one k-point is rough, above all in a narrow gap": 0.974}}, "HSE06_in_320_sites_at_one_k_point": {"level_above_valence_band_eV": 1.83, "distance_u½Å": 1.54, "relaxation_energies_eV": [0.7, 0.77], "barriers_eV": {"electron": "over 2.5"}, "cross_sections_at_300_K_cm²": {"electron": "under 1e-24", "hole": 1.6e-16}}}, "host_crystal": {"primitive_cell_Å": ["3.1071 0.0000 0.0000", "-1.5536 2.6908 0.0000", "0.0000 0.0000 4.9789"], "supercell_matrix": [[-4, 0, 0], [1, -2, 2], [2, 5, 0]], "nearest_image_Å": 12.4, "means_over_directions_in_r²SCAN": {"optical_permittivity": 4.24, "static_permittivity": 8.23, "mean_longitudinal_optical_phonon_meV": 113}, "masses_of_one_band_and_valley_in_HSE06": {"electron": {"density_of_states": 0.3, "harmonic_mean": 0.3}, "hole": {"density_of_states": 1.6, "harmonic_mean": 0.64}}}, "notes_on_the_results": {"notes_with_values_in_HSE06_unless_they_name_another_method": ["In the search for starts this pair at -2 lay above its separated parts at every Fermi level, so there it isn't bound, and would last only while they can't move.", "In r²SCAN the level stops moving along the line before it reaches the valence band. An excited state, which an extended curve may follow, or other motions could still take it there, so this doesn't show that holes are captured slowly.", "In r²SCAN the carrier moves to other atoms on the way to the valence band, and the curves follow it. Its first orbital might still reach the band."]}, "run_times": ["HSE06 relaxation and search for lower electronic states in our DFT code, 3 runs (160 atoms): 16 to 26 s each on one H100.", "HSE06 in our DFT code: both charges' relaxations, the points of both curves, and the searches for lower electronic states, 3 runs (72 to 320 atoms): 73 to 335 s each on one H100.", "HSE06 relaxation of the perfect supercell, and band edges in the primitive cell, in our DFT code, 3 runs (72 to 320 atoms): 11 to 24 s each on one H200.", "HSE06 electron–phonon couplings with the band edges in our DFT code, 2 runs (160 to 320 atoms): 88 to 267 s each on one H100.", "DD-r²SCAN in our DFT code: both charges' relaxations, the points of both curves, and the searches for lower electronic states (160 atoms): 171 s on one H100.", "DD-r²SCAN relaxation of the perfect supercell, and band edges in the primitive cell, in our DFT code (160 atoms): 17 s on one H200.", "HISS in our DFT code: both charges' relaxations, the points of both curves, and the searches for lower electronic states (160 atoms): 218 s on one H100.", "HISS relaxation of the perfect supercell, and band edges in the primitive cell, in our DFT code (160 atoms): 34 s on one H200.", "r²SCAN in our DFT code: both charges' relaxations, the points of both curves, and the searches for lower electronic states (160 atoms): 600 s on 32 vCPUs (AMD EPYC 9755).", "r²SCAN relaxation of the perfect supercell, and band edges in the primitive cell, in our DFT code (160 atoms): 12 s on one H200.", "two points in the RPA on HSE06's orbitals in our DFT code, in the small cell, 2 runs (72 atoms): 85 to 131 s each on one H100."]}